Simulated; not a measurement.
{"formula": "Ti5RhPt4", "space_group": "P4/mmm", "property": "magnetic ground state among collinear orders", "method": {"name": "r²SCAN", "program": "dft", "known_error": "On metals with no moment on V to Ni or in an f shell in our tests, it told rightly whether a magnet has a net moment or is an antiferromagnet in 4 of 7, gave moments to 7 of 18 that have no magnetic order, and made weak magnets' moments several times too large. Its competing phases and elements may have used any of our builds. Put on one zero, their energies agreed within 0.13 meV per atom in nine of ten, but about one magnetic run in fifty ended in another state."}, "notes": ["The moments are spins alone, and a site's is that within a sphere whose radius is about 0.4 of its atom's shortest bond.", "A label such as Ti1 counts that element's sites, in the structure's order.", "The values with spin–orbit coupling rest on a further run, with no atom moved and the spins started along c. All the others leave it out.", "r²SCAN can give a metal moments that are too large, or that the real one lacks, and can choose the wrong order."], "caution": "Some of these results are doubtful; see the notes after them.", "values": {"magnetic_order": "antiferromagnetic", "kind_of_order_is_decided_in_this_method": false, "net_moment_μB_per_formula_unit": 0.0, "site_moments_μB": {"Ti1": [0.62, -0.62], "Ti2": [0.62, -0.62], "Ti3": [0.45, -0.45]}, "with_spin_orbit": {"sizes_of_spin_moments_μB": {"Ti": {"from": 0.42, "to": 0.63}}}, "without_it_on_the_same_k_points": {"sizes_of_spin_moments_μB": {"Ti": {"from": 0.42, "to": 0.64}}}, "list_of_orders": [{"order": "the ground state's order (spins opposed in all of the Ti3–Ti3 pairs at 3.57 Å, all of the Ti1–Ti2 pairs at 3.86 Å and all of the Ti2–Ti3 pairs at 3.86 Å)", "energy_meV_per_magnetic_atom": -11.2}, {"order": "spins opposed in all of the Ti3–Ti3 pairs at 3.57 Å, all of the Ti1–Ti2 pairs at 3.86 Å and half of the Ti2–Ti3 pairs at 3.86 Å", "energy_meV_per_magnetic_atom": -8.6}, {"order": "spins opposed in none of the Ti3–Ti3 pairs at 3.57 Å, all of the Ti1–Ti2 pairs at 3.86 Å and all of the Ti2–Ti3 pairs at 3.86 Å", "energy_meV_per_magnetic_atom": -7.8}, {"order": "parallel spins", "energy_meV_per_magnetic_atom": 0}]}, "structure": {"cell": {"a": 2.834, "c": 18.989}, "sites": [["Ti", "1a", 0, 0, 0], ["Ti", "2g", 0, 0, 0.2029], ["Ti", "2g", 0, 0, 0.4062], ["Rh", "1d", 0.5, 0.5, 0.5], ["Pt", "2h", 0.5, 0.5, 0.1017], ["Pt", "2h", 0.5, 0.5, 0.3046]], "relaxed_in": "r²SCAN", "starting_structure": "a calculated one from the Alexandria database"}, "ground_state": {"method": "r²SCAN", "program": "dft", "energy_above_hull_meV_per_atom": 28}, "notes_on_the_results": {"notes": ["By their coarse meshes of k-points, the list's energies can be several meV off.", "The magnetic order is undecided, since the lowest states are too close to rank with confidence. One of them has a net moment of 0.7 μB per formula unit, and the values are for another. Spins are parallel out to 2.83 Å, and opposed in all of the Ti3–Ti3 pairs at 3.56 Å and in all of the Ti1–Ti2 pairs at 3.85 Å. The spins form alternating (001) layers, 3.6 to 3.9 Å apart.", "This is the lowest state found from 31 collinear starts. The list's distances and energies, per Ti, are from rougher runs with fewer k-points, on the structure relaxed from parallel spins. With the two compared states relaxed and with the full k-points, this state lies 10.7 meV per Ti below parallel spins. The list leaves out further states, from −7.8 up."]}}